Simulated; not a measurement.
{"formula": "CdSiP2", "space_group": "I-42d", "property": "the electronic and static permittivities, Born charges and optical vibrations at Γ", "method": {"name": "the dielectric response, starting from the crystal as relaxed in PBEsol", "program": "our DFT code", "run_in": "PBEsol", "as_run": ["Our DFT code calculated the response to a field and the vibrations at Γ by perturbation theory in PBEsol, for the relaxed crystal. The k-mesh may be coarse for the vibrations. It wasn't refined further, since a small error in their forces would change the static permittivity by under 4%."], "by_quantity": ["birefringence: PBEsol, of the electrons alone, at long wavelengths; in size", "refractive index: PBEsol, of the electrons alone, at long wavelengths"], "in_general": "Perturbation theory gives the electronic permittivity and, except in most magnets, the Born charges. Where it can't take the ground state's functional, another stands in. Harmonic vibrations give the ions' part. Against measurements, r²SCAN's electronic permittivity was typically 5% off (HSE06's 2%), at worst 31% high or 66% low, and the top frequency 3%. Across 120 crystals, r²SCAN's static permittivity was typically 4% off below 20, and 21% above. Our DFT code gives the electrons' response and force constants. A repeat uses VASP. Our own scripts take slopes where runs give only forces or Berry phases, impose symmetry and sum rules, find the modes, and apply Gonze and Lee's formulas.", "caveats": ["In our tests r²SCAN's ε∞ was 7% above measurement in GaAs, but 29% in Cu₂O, whose band edge has d states."]}, "caution": "Some of these results are doubtful; see the notes after them.", "values": {"electronic_permittivity": 11.07, "static_permittivity": 13.4, "refractive_index": 3.327, "birefringence": 0.036, "lowest_optical_vibration_at_Γ_in_cm⁻¹": 64, "highest_vibration_at_Γ_without_the_longitudinal_shift_in_cm⁻¹": 476, "highest_vibration_at_Γ_with_the_longitudinal_shift_in_cm⁻¹": 496}, "structure": {"cell": {"a": 5.644, "c": 10.498}, "sites": [["Cd", "4a", 0, 0, 0], ["Si", "4b", 0, 0, 0.5], ["P", "8d", 0.2927, 0.25, 0.125]], "relaxed_in": "PBEsol", "starting_structure": "a calculated one from the Open Quantum Materials Database"}, "notes_on_the_results": {"notes": ["Our DFT code calculated the response to a field and the vibrations at Γ by perturbation theory in PBEsol, for the relaxed crystal. The k-mesh may be coarse for the vibrations. It wasn't refined further, since a small error in their forces would change the static permittivity by under 4%.", "Electronic permittivity ε∞, with the ions held: 11.15 in the plane of a and b and 10.91 along c, with a mean of 11.07. Well below the gap and above the vibrations, the mean gives a refractive index of 3.327, and the birefringence is 0.036, with the lower index for a field along c. In PBEsol, whose gaps are usually too narrow, the least direct gap is only 1.24 eV, so the index and the figures that follow from it may be too large. In our tests r²SCAN's ε∞ was 7% above measurement in GaAs, but 29% in Cu₂O, whose band edge has d states.", "Born charges in e, as means over directions: Cd +1.90 (principal values +1.59, +2.05 and +2.05), Si +2.32, P −2.11 (principal values −2.46, −2.08 and −1.78).", "Static permittivity, with the ions free and the cell held: 13.5 in the plane of a and b and 13.1 along c, with a mean of 13.4. Of the 2.29 that the ions add to the mean, 0.59 comes from the vibration at 475 cm⁻¹ (kinetic energy 53% Si and 47% P), 0.38 from that at 150 cm⁻¹ (35% P, 33% Si and 32% Cd) and 0.37 from that at 293 cm⁻¹ (85% P). The polar vibrations' mean frequency, weighted by what each adds and taken over inverse squares, is 263 cm⁻¹. That leaves out those under 150 cm⁻¹, which together add only 0.08.", "Optical vibrations at Γ, without the longitudinal shift, in cm⁻¹: 64* (×2), 86, 107*, 150* (×2), 240* (×2), 282* (×2), 293*, 293, 303, 319, 374, 441, 443* (×2), 475* (×2), 476*. Those marked * are infrared-active. The lowest one's kinetic energy is 81% Cd and 16% P, and the highest one's 55% P and 45% Si. With the field that a long polar wave brings, the highest frequency in any direction is 496 cm⁻¹."], "on_the_method": {"caveats": ["In PBEsol, whose gaps are usually too narrow, the least direct gap is only 1.24 eV, so the index and the figures that follow from it may be too large."]}}, "run_times": {"this_calculation": ["Our DFT code, PBEsol DFPT Γ-point phonons, permittivity and Born charges with their ground state (8 atoms, 147 k-points, 147-point k-mesh for the density and further k-points of its own for the field's response): 24 s on 16 vCPUs (AMD EPYC)."]}}